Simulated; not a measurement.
{"series": "Capture at the (-1/-2) level of C_i in 4H-SiC, alone and with a neighbouring defect", "what_changes": "the neighbour", "about": "These values are gathered from the members' own records, and the series may have further members that aren't given here. A pair of members is compared in the methods that have both. The methods disagree on it if two put it in opposite orders, each by more than any stated margin, and it's otherwise too close to tell if one is within that margin. Signs are counted likewise. A percentage is null where the mean size is within the margin. Agreement between methods doesn't show that they're right.", "quantities": [{"quantity": "the level above the valence band, in eV", "methods_and_checks": ["DFT, in supercells of 120 to 224 sites, with the screened hybrid HSE06, r²SCAN with 1/ε∞ of exact exchange (DD-r²SCAN), the middle-range hybrid HISS and plain r²SCAN. Each has its own band edges and its own curves, along the line between the two charges' minima. A small v is a vacancy. HSE06's levels passed their lab check, missing 55 measured ones, mostly in Si, Ge and GaN, by 0.13 eV on average (10% of the gap), while HISS's and r²SCAN's failed it. HSE06's differences within a host missed by 0.14 eV, nearly their own mean size, its only three in oxides were about 0.4 eV too shallow, and no gate oxide or silicon nitride was checked."], "members": [{"member": "C_i", "HSE06": 2.75, "DD-r²SCAN": 2.92, "HISS": 3.14, "r²SCAN": 2.34}, {"member": "C_i–O_i", "HSE06": 2.93, "DD-r²SCAN": 3.15, "HISS": 3.38, "r²SCAN": 2.57}, {"member": "C_i–F_i", "note": "Its own record has further notes.", "HSE06": 2.66, "HISS": 2.98}, {"member": "Mg_Si–C_i", "note": "It lies on the quasi-cubic site of Si.", "HSE06": 2.51, "DD-r²SCAN": 2.68, "HISS": 2.86, "r²SCAN": 2.14}, {"member": "Sc_Si–C_i", "note": "It lies on the quasi-cubic site of Si."}, {"member": "Ge_Si–C_i", "note": "It lies on the quasi-cubic site of Si. Its own record has further notes.", "HSE06": 2.82, "DD-r²SCAN": 2.99, "HISS": 3.24, "r²SCAN": 2.41}]}, {"quantity": "the mean of the two charges' relaxation energies, in eV"}, {"quantity": "the classical barrier to capturing an electron, in eV, where the level is in the gap and the curves give one under 2.5", "methods_and_checks": ["DFT, in supercells of 120 to 224 sites, with the screened hybrid HSE06, r²SCAN with 1/ε∞ of exact exchange (DD-r²SCAN), the middle-range hybrid HISS and plain r²SCAN. Each has its own band edges and its own curves, along the line between the two charges' minima. A small v is a vacancy. These missed their lab check: half of 16 in HSE06 were 0.12 to 2.3 eV where the measured activation energy is under 0.09, so a high one doesn't show that the real capture is slow."], "members": [{"member": "C_i", "HSE06": 0.0, "HISS": 0.0}, {"member": "C_i–O_i"}, {"member": "C_i–F_i", "note": "Its own record has further notes.", "HSE06": 0.0, "HISS": 0.0}, {"member": "Mg_Si–C_i", "note": "It lies on the quasi-cubic site of Si.", "DD-r²SCAN": 0.05, "HISS": 0.03, "r²SCAN": 0.0}, {"member": "Sc_Si–C_i", "note": "It lies on the quasi-cubic site of Si.", "HSE06": 0.0}, {"member": "Ge_Si–C_i", "note": "It lies on the quasi-cubic site of Si. Its own record has further notes.", "DD-r²SCAN": 0.0, "HISS": 0.0, "r²SCAN": 0.03}]}, {"quantity": "the classical barrier to capturing a hole, in eV, where the level is in the gap and the curves give one under 2.5", "methods_and_checks": ["DFT, in supercells of 120 to 224 sites, with the screened hybrid HSE06, r²SCAN with 1/ε∞ of exact exchange (DD-r²SCAN), the middle-range hybrid HISS and plain r²SCAN. Each has its own band edges and its own curves, along the line between the two charges' minima. A small v is a vacancy. These missed their lab check: half of 16 in HSE06 were 0.12 to 2.3 eV where the measured activation energy is under 0.09, so a high one doesn't show that the real capture is slow."], "members": [{"member": "C_i", "note": "HSE06's is over 2.5."}, {"member": "C_i–O_i", "note": "HSE06's is over 2.5."}, {"member": "C_i–F_i", "note": "Its own record has further notes. HSE06's is over 2.5."}, {"member": "Mg_Si–C_i", "note": "It lies on the quasi-cubic site of Si. HSE06's is over 2.5. r²SCAN's rests on an extended curve."}, {"member": "Sc_Si–C_i", "note": "It lies on the quasi-cubic site of Si. HSE06's is over 2.5. r²SCAN's rests on an extended curve."}, {"member": "Ge_Si–C_i", "note": "It lies on the quasi-cubic site of Si. Its own record has further notes. HSE06's is over 2.5."}]}]}